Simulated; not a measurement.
{"formula": "MnCr3(PO4)6", "space_group": "P1", "property": "electric field gradients and quadrupole couplings", "method": {"name": "r²SCAN+U (U = 1.7 eV on Mn and 1 eV on Cr)", "program": "dft", "known_error": "In our tests on 74 crystals, none a known magnet or with a U, 83 quadrupole couplings lay typically 10% from the measured ones, but small ones can be far off, and in four salts with nearly degenerate d orbitals Fe's Mössbauer splittings were mostly 1.6 to 3 times too large."}, "notes": ["The gradients are for atoms at rest. Vzz is the tensor's principal value of largest size. A coupling is the size of eQVzz/h, for the isotope's tabulated quadrupole moment Q (Stone, IAEA, INDC(NDS)-0833, 2021). A site's number counts its element's sites in the structure's order.", "The gradients are those of the magnetic state, whose order, uneven filling of the orbitals or slight distortion can give a site a gradient or an asymmetry that the structure's symmetry forbids. Where it makes a site's atoms differ, the largest is given. An NQR line leaves out the hyperfine field of that order, which would split it.", "The remaining notes are on the crystal's structure and ground state.", "In our tests on oxides, the gap in r²SCAN with a U missed measured ones by 0.5 eV on average, and was about as often too wide as too narrow.", "r²SCAN+U can choose the wrong magnetic order, or give one to a crystal that really has none.", "With a U, an order of the d orbitals can distort a crystal far more than it really does."], "caution": "Some of these results are doubtful; see the notes after them.", "structure": {"cell": {"a": 8.146, "b": 8.161, "c": 8.529, "alpha": 118.24, "beta": 90.29, "gamma": 119.82}, "sites": [["Mn", "1a", 0, 0, 0], ["Cr", "1a", 0.2133, 0.4328, 0.6466], ["Cr", "1a", 0.4924, 0.9855, 0.4815], ["Cr", "1a", 0.7077, 0.4198, 0.1285], ["P", "1a", 0.105, 0.4874, 0.306], ["P", "1a", 0.3211, 0.2076, 0.8128], ["P", "1a", 0.3801, 0.2056, 0.3112], ["P", "1a", 0.6044, 0.9268, 0.8165], ["P", "1a", 0.82, 0.9284, 0.3096], ["P", "1a", 0.8859, 0.4938, 0.8172], ["O", "1a", 0.0919, 0.5456, 0.7903], ["O", "1a", 0.1298, 0.3134, 0.1479], ["O", "1a", 0.1634, 0.5175, 0.4926], ["O", "1a", 0.1742, 0.0368, 0.8545], ["O", "1a", 0.1802, 0.0166, 0.1541], ["O", "1a", 0.245, 0.3375, 0.7961], ["O", "1a", 0.2507, 0.7111, 0.3258], ["O", "1a", 0.3452, 0.076, 0.625], ["O", "1a", 0.3487, 0.3335, 0.4964], ["O", "1a", 0.4584, 0.7028, 0.7982], ["O", "1a", 0.4613, 0.0825, 0.3359], ["O", "1a", 0.5283, 0.3888, 0.9639], ["O", "1a", 0.5308, 0.3776, 0.2732], ["O", "1a", 0.5421, 0.8995, 0.6291], ["O", "1a", 0.5789, 0.1007, 0.9711], ["O", "1a", 0.6123, 0.8701, 0.3248], ["O", "1a", 0.7291, 0.2756, 0.6353], ["O", "1a", 0.8147, 0.9829, 0.8449], ["O", "1a", 0.8318, 0.9621, 0.1467], ["O", "1a", 0.8346, 0.7364, 0.2773], ["O", "1a", 0.8682, 0.6812, 0.8431], ["O", "1a", 0.8827, 0.4647, 0.9804], ["O", "1a", 0.8918, 0.4261, 0.2678], ["O", "1a", 0.9768, 0.1424, 0.4951]], "relaxed_in": "r²SCAN+U (U = 1.7 eV on Mn and 1 eV on Cr)", "starting_structure": "a calculated one from the Alexandria database"}, "values": {"sites": {"Mn": {"Vzz_1e21_V_per_m2": 0.34, "asymmetry": 0.29, "Vzz_axis": "towards a neighbouring O", "isotope": "55Mn", "quadrupole_coupling_size_MHz": 2.69, "highest_NQR_line_MHz": 0.795}, "Cr1": {"Vzz_1e21_V_per_m2": 4.9, "asymmetry": 0.37, "isotope": "53Cr", "quadrupole_coupling_size_MHz": 17.8, "highest_NQR_line_MHz": 9.09}, "Cr2": {"Vzz_1e21_V_per_m2": 5.45, "asymmetry": 0.32, "isotope": "53Cr", "quadrupole_coupling_size_MHz": 19.8, "highest_NQR_line_MHz": 10.0}, "Cr3": {"Vzz_1e21_V_per_m2": -6.19, "asymmetry": 0.87, "isotope": "53Cr", "quadrupole_coupling_size_MHz": 22.4, "highest_NQR_line_MHz": 12.6}, "P1": {"Vzz_1e21_V_per_m2": 1.07, "asymmetry": 0.11}, "P2": {"Vzz_1e21_V_per_m2": -1.27, "asymmetry": 0.99}, "P3": {"Vzz_1e21_V_per_m2": 1.68, "asymmetry": 0.87}, "P4": {"Vzz_1e21_V_per_m2": 2.43, "asymmetry": 0.35}, "P5": {"Vzz_1e21_V_per_m2": 1.22, "asymmetry": 0.72}, "P6": {"Vzz_1e21_V_per_m2": 2.77, "asymmetry": 0.53}, "O1": {"Vzz_1e21_V_per_m2": 8.61, "asymmetry": 0.1, "isotope": "17O", "quadrupole_coupling_size_MHz": 5.33, "highest_NQR_line_MHz": 1.6}, "O2": {"Vzz_1e21_V_per_m2": 10.9, "asymmetry": 0.36, "isotope": "17O", "quadrupole_coupling_size_MHz": 6.77, "highest_NQR_line_MHz": 1.98}, "O3": {"Vzz_1e21_V_per_m2": 10.2, "asymmetry": 0.13, "isotope": "17O", "quadrupole_coupling_size_MHz": 6.29, "highest_NQR_line_MHz": 1.88}, "O4": {"Vzz_1e21_V_per_m2": 11.3, "asymmetry": 0.42, "isotope": "17O", "quadrupole_coupling_size_MHz": 7.02, "highest_NQR_line_MHz": 2.04}, "O5": {"Vzz_1e21_V_per_m2": 10.8, "asymmetry": 0.49, "isotope": "17O", "quadrupole_coupling_size_MHz": 6.67, "highest_NQR_line_MHz": 1.92}, "O6": {"Vzz_1e21_V_per_m2": 10.3, "asymmetry": 0.6, "isotope": "17O", "quadrupole_coupling_size_MHz": 6.38, "highest_NQR_line_MHz": 1.8}, "O7": {"Vzz_1e21_V_per_m2": 9.99, "asymmetry": 0.61, "isotope": "17O", "quadrupole_coupling_size_MHz": 6.19, "highest_NQR_line_MHz": 1.75}, "O8": {"Vzz_1e21_V_per_m2": 9.93, "asymmetry": 0.35, "isotope": "17O", "quadrupole_coupling_size_MHz": 6.15, "highest_NQR_line_MHz": 1.8}, "O9": {"Vzz_1e21_V_per_m2": 9.96, "asymmetry": 0.38, "isotope": "17O", "quadrupole_coupling_size_MHz": 6.16, "highest_NQR_line_MHz": 1.8}, "O10": {"Vzz_1e21_V_per_m2": 9.68, "asymmetry": 0.13, "isotope": "17O", "quadrupole_coupling_size_MHz": 5.99, "highest_NQR_line_MHz": 1.79}, "O11": {"Vzz_1e21_V_per_m2": 9.61, "asymmetry": 0.16, "isotope": "17O", "quadrupole_coupling_size_MHz": 5.95, "highest_NQR_line_MHz": 1.77}, "O12": {"Vzz_1e21_V_per_m2": 9.42, "asymmetry": 0.49, "isotope": "17O", "quadrupole_coupling_size_MHz": 5.83, "highest_NQR_line_MHz": 1.68}, "O13": {"Vzz_1e21_V_per_m2": 10.1, "asymmetry": 0.14, "isotope": "17O", "quadrupole_coupling_size_MHz": 6.28, "highest_NQR_line_MHz": 1.88}, "O14": {"Vzz_1e21_V_per_m2": 9.37, "asymmetry": 0.34, "isotope": "17O", "quadrupole_coupling_size_MHz": 5.8, "highest_NQR_line_MHz": 1.7}, "O15": {"Vzz_1e21_V_per_m2": 9.68, "asymmetry": 0.33, "isotope": "17O", "quadrupole_coupling_size_MHz": 5.99, "highest_NQR_line_MHz": 1.76}, "O16": {"Vzz_1e21_V_per_m2": 9.03, "asymmetry": 0.26, "isotope": "17O", "quadrupole_coupling_size_MHz": 5.59, "highest_NQR_line_MHz": 1.66}, "O17": {"Vzz_1e21_V_per_m2": 10.2, "asymmetry": 0.24, "isotope": "17O", "quadrupole_coupling_size_MHz": 6.3, "highest_NQR_line_MHz": 1.87}, "O18": {"Vzz_1e21_V_per_m2": 10.9, "asymmetry": 0.41, "isotope": "17O", "quadrupole_coupling_size_MHz": 6.77, "highest_NQR_line_MHz": 1.97}, "O19": {"Vzz_1e21_V_per_m2": 11.1, "asymmetry": 0.49, "isotope": "17O", "quadrupole_coupling_size_MHz": 6.86, "highest_NQR_line_MHz": 1.97}, "O20": {"Vzz_1e21_V_per_m2": 10.0, "asymmetry": 0.25, "isotope": "17O", "quadrupole_coupling_size_MHz": 6.2, "highest_NQR_line_MHz": 1.84}, "O21": {"Vzz_1e21_V_per_m2": 10.9, "asymmetry": 0.32, "isotope": "17O", "quadrupole_coupling_size_MHz": 6.73, "highest_NQR_line_MHz": 1.98}, "O22": {"Vzz_1e21_V_per_m2": 9.63, "asymmetry": 0.41, "isotope": "17O", "quadrupole_coupling_size_MHz": 5.96, "highest_NQR_line_MHz": 1.73}, "O23": {"Vzz_1e21_V_per_m2": 9.47, "asymmetry": 0.45, "isotope": "17O", "quadrupole_coupling_size_MHz": 5.86, "highest_NQR_line_MHz": 1.69}, "O24": {"Vzz_1e21_V_per_m2": 10.3, "asymmetry": 0.54, "isotope": "17O", "quadrupole_coupling_size_MHz": 6.37, "highest_NQR_line_MHz": 1.82}}}, "ground_state": {"method": "r²SCAN+U", "program": "dft", "energy_above_hull_meV_per_atom": 73, "magnetic_order": "ferromagnetic"}, "notes_on_the_results": {"notes": ["By Löwdin's projections, Mn's d orbitals hold 4.86 electrons, and dxy + dx²−y² − (dxz + dyz)/2 − dz² is 0.00, with z along the axis of Vzz. These counts move charge from anions to cations, so they compare only between sites with like neighbours, and to about 0.03 electron. A positive imbalance makes Vzz more positive, but uneven p orbitals, which aren't counted, often outweigh it.", "Where the asymmetry is near 1, Vzz's sign and axis say little.", "The remaining notes are on the crystal's structure and ground state.", "The crystal's relaxation began in space group R3 with 34 atoms in the primitive cell, and didn't keep that symmetry.", "The electrons with a U may settle in several states, and this is the lowest that a search found in this cell."]}, "run_times": {"this_property": ["r²SCAN+U single point with electric field gradients (34 atoms, 120 k-points, spin-polarised): 2.9 min on 16 vCPUs (AMD EPYC).", "r²SCAN+U single point (34 atoms, 120 k-points, spin-polarised): 3.5 min on 16 vCPUs (AMD EPYC).", "Together these used 1.7 vCPU-hours."]}}